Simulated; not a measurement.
{"formula": "SrCaNiZn", "space_group": "R3m", "property": "one free layer's structure and bands, and the energy to peel it off the crystal", "method": {"name": "r²SCAN+rVV10", "program": "dft", "known_error": "In our tests its exfoliation energies lay within the wide scatter of measurements for three crystals and 35% under the one measurement for a fourth, and of gapless layers only graphene has been compared, whose work function it put 0.3 eV too low."}, "notes": ["The layer is polar, so its work functions are for its lower face and then its upper one, by the heights in its structure.", "The layer's values leave out spin–orbit coupling.", "The layer was relaxed with about 14 Å of vacuum between its images, keeping its symmetry, and wasn't tested for distortions or unstable vibrations. Its cell is converged to about 0.3% by its stress, with any steps made between relaxations in fixed cells.", "The space group and the ground state are the bulk crystal's, as are the sizes of the errors in the later notes, though their warnings about the method hold for the layer too."], "caution": "Some of these results are doubtful; see the notes after them.", "values": {"exfoliation_energy_meV_per_Å2": 47.7, "exfoliation_energy_meV_per_atom": 180, "layer_band_gap_eV": 0.0, "layer_states_at_fermi_level_per_eV_per_atom": 0.64, "layer_work_function_eV": [3.03, 2.9], "layer_step_in_vacuum_level_eV": 0.13, "layer_magnetic_order": "none", "layer_thickness_between_outermost_nuclei_Å": 3.79, "layer_strain_when_freed_percent": 0.9, "layer_spacing_in_the_crystal_Å": 7.53, "shortest_contact_between_layers_Å": 4.33}, "structure": {"free_layer": {"layer_group_in_its_standard_setting": "p3m1", "cell": {"a": 4.21, "b": 4.21, "gamma": 120.0}, "columns": ["element", "x", "y", "height_Å"], "atoms": [["Sr", 0.0, 0.0, -1.893], ["Ca", 0.0, 0.0, 1.893], ["Ni", 0.3333, 0.6667, 0.133], ["Zn", 0.6667, 0.3333, 0.137]], "relaxed_in": "r²SCAN+rVV10"}, "bulk_crystal": {"cell": {"a": 4.174, "c": 22.598}, "sites": [["Sr", "3a", 0, 0, 0], ["Ca", "3a", 0, 0, 0.1741], ["Ni", "3a", 0, 0, 0.4256], ["Zn", "3a", 0, 0, 0.7595]], "relaxed_in": "r²SCAN+rVV10", "starting_structure": "a calculated one from the Alexandria database"}}, "ground_state": {"method": "r²SCAN+rVV10", "program": "dft", "energy_above_hull_meV_per_atom": 32, "magnetic_order": "none"}, "notes_on_the_results": {"notes": ["Those differ slightly, which adds to the error of any difference between the runs, and can by itself fail a check.", "The shortest contact between the crystal's layers is Sr–Ca, which may be partly a chemical bond, unlike those in the van der Waals crystals of our tests."]}, "run_times": {"this_property": ["r²SCAN+rVV10 single point, 3 runs (4 atoms, 1,521 k-points): 36 to 38 s each on 4 vCPUs (AMD EPYC), summing to 1.9 min.", "r²SCAN+rVV10 single point (4 atoms, 1,521 k-points): 22 s on 16 vCPUs (AMD EPYC).", "r²SCAN+rVV10 single point, 4 runs (4 atoms, 169 k-points, cell with vacuum): from 16 s to 1.7 min (spin-polarised) on 4 vCPUs (AMD EPYC), summing to 3.5 min.", "r²SCAN+rVV10 relaxation in a fixed cell, 3 runs (4 atoms, 169 k-points, cell with vacuum): from 43 s (3 steps) to 52 s (4 steps) on 4 vCPUs (AMD EPYC), summing to 2.4 min.", "r²SCAN+rVV10 single point with band energies (4 atoms, 169 k-points, bands at 115 k-points, cell with vacuum): 33 s on 4 vCPUs (AMD EPYC).", "Together these used 39 vCPU-minutes."]}}